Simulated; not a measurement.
{"formula": "CaMg5Se6", "space_group": "C2/m", "property": "surface energy and band edges", "of": {"face": "(1 0 -1)", "termination": "Se, with CaMg5Se4 at 0.11 Å beneath it as cut"}, "method": {"name": "r²SCAN on a slab, with HSE06 for the band edges that are marked so", "program": "dft", "known_error": "In our tests on ten faces, ionisation energies were on average 0.4 eV off in HSE06 and 0.8 in r²SCAN, and up to 1.1 and 1.7 too low (MgO), and seven faces' affinities 0.3 and 0.4 eV off on average, and up to 0.9 and 1.2; the surface energy is untested."}, "notes": ["The band edges are the crystal's own, and leave out the face's states in the gap.", "The cut breaks 10.8 Mg–Se (2.67 to 2.80 Å) and 2.2 Ca–Se (2.88 Å) bonds per nm², for the two new faces together.", "The slab is bare and stoichiometric. A learned potential (PET-OMat) chose its cut and starting positions, from which r²SCAN relaxed it, with its middle held. A reconstruction may have been missed.", "The remaining notes are on the crystal's structure and ground state.", "The gap in r²SCAN is typically 20 to 30% too narrow, by our tests."], "values": {"surface_energy_J_per_m2": 0.4, "ionisation_energy_eV": 5.18, "electron_affinity_eV": 2.35, "ionisation_energy_hse06_eV": 5.45, "electron_affinity_hse06_eV": 2.42, "gap_at_face_eV": 2.69, "empty_surface_states_below_conduction_bottom_eV": 0.14, "tensile_surface_stress_averaged_over_directions_N_per_m": 1.4, "outer_atoms_move_out_from_slab_middle_A": {"Se": 0.08}}, "structure": {"cell": {"a": 6.803, "b": 11.792, "c": 6.801, "beta": 109.43}, "sites": [["Ca", "2a", 0, 0, 0], ["Mg", "2d", 0, 0.5, 0.5], ["Mg", "4g", 0, 0.3321, 0], ["Mg", "4h", 0, 0.166, 0.5], ["Se", "4i", 0.259, 0, 0.7401], ["Se", "8j", 0.2409, 0.327, 0.7446]], "relaxed_in": "r²SCAN", "starting_structure": "a calculated one from the Alexandria database", "slab": {"atoms": 72, "thickness_A": 16.7, "surface_cell": {"a": 7.86, "b": 11.79, "gamma": 90.0}}}, "ground_state": {"method": "r²SCAN", "program": "dft", "energy_above_hull_meV_per_atom": 26, "magnetic_order": "none"}, "run_times": {"this_property": ["The learned potential PET-OMat, first guess at the structure, which DFT may not use (12 atoms): 4 s on 4 vCPUs (AMD EPYC).", "The learned potential PET-OMat, screening and relaxations of candidate slabs, 3 runs (at most 128 atoms): from 38 s (1 face) to 6.5 min (17 faces) on 16 vCPUs (AMD EPYC), summing to 8.4 min.", "r²SCAN relaxation in a fixed cell, 8 runs (cell with vacuum): from 33 s (48 atoms, 6 k-points, 4 steps) to 63 s (72 atoms, 6 k-points, 4 steps) on 16 vCPUs (Intel Xeon), summing to 6.1 min.", "r²SCAN single point, 10 runs (cell with vacuum): from 21 s (48 atoms, 6 k-points) to 99 s (72 atoms, 6 k-points) on 16 vCPUs (Intel Xeon), summing to 6.7 min.", "r²SCAN single point, 5 runs: from 16 s (12 atoms, 45 k-points) to 36 s (36 atoms, 4 k-points, cell with vacuum) on 4 vCPUs (Intel Xeon), summing to 2.2 min.", "r²SCAN single point with band energies, 4 runs (cell with vacuum): from 75 s (48 atoms, 9 k-points, bands at 20 k-points) to 4.9 min (72 atoms, 6 k-points, bands at 17 k-points) on 16 vCPUs (Intel Xeon), summing to 12 min.", "r²SCAN single point with band energies, 2 runs (12 atoms, bands at 1 k-point): 8 s (3×3×3 k-mesh) and 10 s (36 k-points) on 4 vCPUs (Intel Xeon).", "HSE06 single point with band energies (12 atoms, 36 k-points, bands at 1 k-point): 24 s on 16 vCPUs (Intel Xeon).", "HSE06 single point, 4 runs (4 k-points, cell with vacuum): from 78 s (36 atoms) to 3.3 min (48 atoms) on 16 vCPUs (Intel Xeon), summing to 9.2 min.", "Together these used 11 vCPU-hours.", "These runs were for 4 cuts of its faces together."]}}